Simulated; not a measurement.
{"formula": "TiTeSe", "space_group": "P2/m", "property": "one free layer's structure and bands, and the energy to peel it off the crystal", "method": {"name": "r²SCAN+rVV10", "program": "dft", "known_error": "In our tests its exfoliation energies lay within the wide scatter of measurements for three crystals and 35% under the one measurement for a fourth, and of gapless layers only graphene has been compared, whose work function it put 0.3 eV too low."}, "notes": ["The layer's values leave out spin–orbit coupling.", "The shortest contact between the crystal's layers is Te–Te.", "The layer was relaxed with about 14 Å of vacuum between its images, keeping its symmetry, and wasn't tested for distortions or unstable vibrations. Its cell is converged to about 0.3% by its stress, with any steps made between relaxations in fixed cells.", "The space group and the ground state are the bulk crystal's, as are the sizes of the errors in the later notes, though their warnings about the method hold for the layer too."], "caution": "Some of these results are doubtful; see the notes after them.", "structure": {"free_layer": {"layer_group_in_its_standard_setting": "p2/m11", "cell": {"a": 3.608, "b": 6.333, "gamma": 90.0}, "columns": ["element", "x", "y", "height_Å"], "atoms": [["Ti", 0.0, 0.0, 0.0], ["Ti", 0.5, 0.5, 0.0], ["Te", 0.0, 0.3328, -1.8], ["Te", 0.0, 0.6672, 1.8], ["Se", 0.5, 0.8313, -1.458], ["Se", 0.5, 0.1687, 1.458]], "relaxed_in": "r²SCAN+rVV10"}, "bulk_crystal": {"cell": {"a": 6.34, "b": 3.62, "c": 6.501, "beta": 92.4}, "sites": [["Ti", "1a", 0, 0, 0], ["Ti", "1e", 0.5, 0.5, 0], ["Te", "2m", 0.3206, 0, 0.7246], ["Se", "2n", 0.1777, 0.5, 0.2244]], "relaxed_in": "r²SCAN+rVV10", "starting_structure": "a calculated one from the Open Quantum Materials Database"}}, "values": {"exfoliation_energy_meV_per_Å2": 21.4, "exfoliation_energy_meV_per_atom": 82, "layer_band_gap_eV": 0.0, "layer_states_at_fermi_level_per_eV_per_atom": 0.3, "layer_band_overlap_eV": 0.55, "layer_work_function_eV": 5.12, "layer_magnetic_order": "none", "layer_thickness_between_outermost_nuclei_Å": 3.6, "layer_strain_when_freed_percent": {"least": -0.3, "greatest": -0.1}, "layer_spacing_in_the_crystal_Å": 6.5, "shortest_contact_between_layers_Å": 3.78}, "ground_state": {"method": "r²SCAN+rVV10", "program": "dft", "energy_above_hull_meV_per_atom": 15, "magnetic_order": "none"}, "notes_on_the_results": {"notes": ["The layer's bands overlap only slightly, and the method makes gaps too narrow, so the real layer may have one.", "The remaining notes are on the crystal's structure and ground state.", "The crystal lies 15 meV per atom above another structure of this formula, one from the Materials Project in space group P3m1."]}, "run_times": {"this_property": ["r²SCAN+rVV10 single point, 11 runs (6 atoms): from 9 s to 32 s (both of those: 1,350 k-points) on 16 vCPUs, summing to 3.2 min.", "r²SCAN+rVV10 single point, 2 runs (6 atoms, 135 k-points, cell with vacuum): 25 s each on 4 vCPUs (Intel Xeon).", "r²SCAN+rVV10 relaxation in a fixed cell, 4 runs (6 atoms, 135 k-points, cell with vacuum, 4 steps): 8 to 11 s each on 16 vCPUs, summing to 37 s.", "r²SCAN+rVV10 single point with band energies, 2 runs (6 atoms, 135 k-points, cell with vacuum): 5 s (bands at 21 k-points) and 10 s (bands at 176 k-points) on 16 vCPUs (AMD EPYC).", "Together these used 69 vCPU-minutes."]}}